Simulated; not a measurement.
{"formula": "Zr4FeAu", "space_group": "P4/mcc", "property": "magnetocrystalline anisotropy and orbital moments", "method": {"name": "r²SCAN with spin–orbit coupling, in the projected form, by second variation, summed by tetrahedra", "program": "dft", "known_error": "On 20 ferromagnetic metals in our tests, given their measured structures and orders, it had the measured easy direction for 16 and the anisotropy constant within a factor of two for 10, but another order can reverse its sign. r²SCAN has no unique form for spins that can tilt. On 60 random magnets with small cells, in the DFT code but with smearing, older PAW data and coarser k-meshes, the spin–orbit part in its multicollinear form, which we trust less, differed from the projected form's by a median of 21%, and had the other sign for 6. In the projected form, second variation came within 10% of self-consistent runs for 56 of the 58 of those that had both."}, "notes": ["With so heavy an element, second variation can be a third off a self-consistent result.", "The anisotropy is for 0 K, and includes the dipolar energy. We haven't tested the orbital moments against measurements.", "The remaining notes are on the crystal's structure and ground state.", "r²SCAN puts the magnetic metals Cr, Fe and Co too low in energy beside many of their compounds, so one that has been made can seem unstable, most of all where that element is among its competing phases.", "r²SCAN can give a metal moments that are too large, or that the real one lacks, and can choose the wrong order."], "values": {"anisotropy_constant_MJ_per_m3": -0.38, "anisotropy_energy_meV_per_magnetic_atom": -0.29, "easy_plane_at_right_angles_to": "c", "direction_is_clear_of_the_k_point_error": true, "orbital_moments_μB": {"spins along c": {"Fe": 0.022}, "spins along a": {"Fe": 0.024}}}, "structure": {"cell": {"a": 6.512, "c": 5.717}, "sites": [["Zr", "8m", 0.1526, 0.3148, 0], ["Fe", "2a", 0, 0, 0.25], ["Au", "2c", 0.5, 0.5, 0.25]], "relaxed_in": "r²SCAN", "starting_structure": "a calculated one from the Alexandria database"}, "ground_state": {"method": "r²SCAN", "program": "dft", "energy_above_hull_meV_per_atom": 94, "magnetic_order": "antiferromagnetic"}, "notes_on_the_results": {"notes": ["In the calculated order, spins are opposed in all of the Fe–Fe pairs at 2.86 Å. The real crystal's pattern can be another.", "Spin–orbit coupling is added to the collinear state by second variation. In r²SCAN the spin moments within atomic spheres are Fe ±1.31 μB.", "The spins lie in the plane at right angles to c. Along c they cost 0.287 meV per magnetic atom more, so K = −0.379 MJ/m³, to within about 0.062 from the k-points and how they are summed.", "In meV per magnetic atom, the energy along a less that along c is made of −0.186 from spin–orbit coupling in second variation with smearing, −0.095 from removing the smearing and −0.007 from the dipolar fields between the atoms (without a sample's shape). Half the change in each element's spin–orbit energy is Zr −0.035, Fe −0.041, Au −0.094. That splits what two elements cause together equally between them, and would add up to the first part if second order were exact. The shares leave out what removing the smearing adds, so they are at best a rough guide to which element causes the anisotropy.", "Orbital moments are means over a site's atoms, projected on orthogonalised (Löwdin) atomic orbitals, in second variation, and positive where parallel to the atom's spin.", "The dipolar part is summed over the spin density of the run without spin–orbit coupling. It leaves out each atom's field on itself, taking an atom to be all the points that lie nearest to it. With touching spheres as the atoms, it would be −0.005 meV per magnetic atom, in place of −0.007.", "In its projected form, r²SCAN sees the spin density only along the direction that is being tested, so a tilt of the spins away from that direction has no exchange field.", "The finest k-mesh has 2,916 points. The directions' energies are summed on it by tetrahedra, which have no smearing but converge more slowly with the k-mesh. The density, the spin and orbital moments and the elements' shares have a Gaussian smearing of 0.1 eV. The PAW data and the cutoff, of 561 eV, are the defaults of the DFT code."]}, "run_times": {"this_property": ["r²SCAN single point (24 atoms, 108 k-points, spin-polarised): 1.8 min on 8 vCPUs (Intel Xeon).", "NumPy and SciPy, dipolar sum over the spin density: 20 s on 8 vCPUs (Intel Xeon).", "r²SCAN single point with force-theorem magnetic anisotropy, continued from the converged state, 2 runs (24 atoms, 108 k-points, spin-polarised): 10 min (864-point k-mesh for the non-self-consistent bands) and 23 min (2,916-point k-mesh for the non-self-consistent bands) on 8 vCPUs (Intel Xeon).", "Together these used 4.7 vCPU-hours."]}}